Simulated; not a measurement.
{"material": "amorphous Hf₂Tb₂O₇ on monolayer MoS₂", "family": "amorphous insulators on monolayer channels", "design": {"channel": "MoS2", "host": "Hf", "guest": "Tb", "share": 0.5, "nitrogen": 0}, "what": "one periodic stack of amorphous Hf₂Tb₂O₇ and monolayer MoS₂, with two interfaces", "formula": "Hf20Mo12Tb20H8O74S24", "method": "A stack is periodic, with one perfect trigonal prismatic sheet of 12 formula units between the two faces of a film of the insulator. The film was melted and quenched alone by the learned potential PET-MAD, with every mass set to 25 u, and four hydrogens on each face, which extra anions balance (two H₂O in an oxide). Restraints kept it within 21 Å, the anions apart, and each hydrogen on an anion near its face. That potential, with D3's dispersion, laid the sheet on the film and set the stack's height. Then r²SCAN+rVV10 relaxed its atoms for up to about eight steps at Γ, and r²SCAN at one other k-point lined up the sheet and the film's middle by the potentials at their atoms. The insulator's edges are medians over 6 cells of the glass alone, which PET-MAD quenched and r²SCAN relaxed. They are from PBE0 with 1/ε∞ of exact exchange, in one snapshot of PET-MAD's zero-point and 300 K vibrations. The sheet is cut from the 2H crystal, as r²SCAN+rVV10 relaxes that. Its edges are the free sheet's in HSE06, each moved as spin–orbit coupling moves r²SCAN's. The code is our DFT code, but for the crystal, the spin–orbit shifts and the glass's ε∞, which are VASP's.", "check_against_measurements": {"summary": "This method failed its check, against 20 barriers for holes by photoemission on MoS₂ and WS₂ of one or more layers. A change of insulator was 1.31 eV off (root mean square), where 0.5 was allowed and predicting no change gives 1.28. The values were 1.0 eV off, and the worst, one each of TiO₂ and ZnO, 2.5 eV. Three changes of channel on silica were 0.95 eV off, against 0.57. Six conduction edges by internal photoemission were from 0.4 eV too low to 1.4 eV too high. These figures are from before hydrogen was tethered to the anions in the melt. The channel's gap, which the barrier for electrons subtracts, is unchecked, as are the density, the permittivity and the bonds.", "properties": {}}, "known_limit": "Where our DFT code holds a lanthanide's 4f shell in the core, it uses pslibrary's PAW files with an added f projector. That projector was set by agreement with VASP, so a repeat in VASP isn't wholly independent.", "caveats": ["The barriers rest on the dipoles of the film's faces, which the potential and the assumed amount of hydrogen set, and the standard errors leave that out. The potential feels no long-range field, and nothing keeps a film unpolarised. So a stack's barriers are for the film's middle, between faces whose own can differ by 2 eV. An insulator that is grown on a sheet may meet it quite differently, and its screening of the sheet's gap isn't included.", "A stack has a gap if r²SCAN gives it over 0.3 eV at its one k-point. The others are averaged in, and the mean is unsound if they are the majority.", "The learned potential treated Tb as Y. DFT has Tb with its 4f shell in the core, so the edges leave out any 4f levels.", "By our own rule, a cell is partly crystallised if its cations' strongest Bragg peak is over half a perfect crystal's. Glassy ones have 0.15 to 0.4 of it, and some lie between.", "The hybrid's gaps of these glasses can miss those of real films by about 2 eV either way. Silica's is 9.9 eV against a measured 8.9 (Afanas'ev and Stesmans, 2000).", "The quick quench leaves defects in some films, such as molecules of water, or silicon with under four anions."], "against_photoemission": "This very pair wasn't compared. In the check's Hf₀.₆₄Al₀.₃₆O₁.₈₂ on multilayer MoS₂, the barrier for holes is 0.34 eV below one group's measured value. In the check's HfO₂ on multilayer MoS₂, the barrier for holes is 0.19 eV above the median of 2 series of measurements (whose values span 0.2 eV). This design may miss by another amount.", "this_stack": {"electron_barrier_ev": 3.342, "hole_barrier_ev": 0.582, "r2scan_gap_at_one_k_point_ev": 1.554}, "mean_of_all_stacks": {"electron_barrier_ev": 3.179, "hole_barrier_ev": 0.745, "percent_with_a_gap": 100.0}, "partly_crystallised": false, "strongest_bragg_peak_of_the_cations": 0.403, "closest_pair_across_without_hydrogen": {"atoms": "S–O", "angstrom": 2.71}, "hydrogens_on_no_anion": 0, "oxygens_with_two_or_more_hydrogens": 0, "quench_ps": 14.1, "structure_from_learned_potential": {"lattice_angstrom": [[11.0, 0.0, 0.0], [-5.5, 9.526, 0.0], [0.0, 0.0, 23.475]], "sites_fractional": [["Mo", 0.1639, 0.6677, 0.063], ["S", 0.8318, 0.3356, 0.9967], ["S", 0.831, 0.3359, 0.1292], ["Mo", 0.3322, 0.0021, 0.0642], ["S", 0.9983, 0.6692, 0.997], ["S", 0.9968, 0.6673, 0.1292], ["Mo", 0.1661, 0.1713, 0.0646], ["S", 0.8342, 0.8366, 0.9964], ["S", 0.8321, 0.8363, 0.1281], ["Mo", 0.3303, 0.5016, 0.0621], ["S", 0.0005, 0.1702, 0.9973], ["S", 0.997, 0.1686, 0.1302], ["Mo", 0.4978, 0.8337, 0.0629], ["S", 0.1631, 0.5019, 0.9971], ["S", 0.165, 0.5022, 0.1292], ["Mo", 0.4979, 0.337, 0.0624], ["S", 0.1678, 0.0051, 0.0001], ["S", 0.1661, 0.0032, 0.1309], ["Mo", 0.6643, 0.6683, 0.0621], ["S", 0.3305, 0.3346, 0.9966], ["S", 0.3334, 0.3391, 0.1296], ["Mo", 0.8331, 0.0029, 0.0625], ["S", 0.4973, 0.6684, 0.9955], ["S", 0.496, 0.667, 0.1279], ["Mo", 0.6651, 0.1694, 0.0628], ["S", 0.3322, 0.8366, 0.9974], ["S", 0.332, 0.8343, 0.1297], ["Mo", 0.8302, 0.5016, 0.0627], ["S", 0.4972, 0.1679, 0.9968], ["S", 0.4977, 0.1706, 0.1283], ["Mo", 0.9993, 0.8356, 0.0637], ["S", 0.6645, 0.5016, 0.9959], ["S", 0.6639, 0.5029, 0.1289], ["Mo", 0.9979, 0.3354, 0.0634], ["S", 0.6641, 0.0017, 0.9964], ["S", 0.665, 0.0014, 0.1289], ["O", 0.5723, 0.5179, 0.6223], ["Tb", 0.8581, 0.6121, 0.7844], ["O", 0.8058, 0.552, 0.2758], ["Tb", 0.9, 0.3746, 0.41], ["O", 0.7737, 0.267, 0.335], ["Tb", 0.643, 0.361, 0.663], ["Tb", 0.1551, 0.2907, 0.8021], ["O", 0.1117, 0.2723, 0.3623], ["O", 0.8243, 0.8036, 0.3287], ["O", 0.3131, 0.5215, 0.7692], ["Hf", 0.7587, 0.5824, 0.4558], ["O", 0.7576, 0.8354, 0.5816], ["O", 0.2666, 0.3476, 0.495], ["O", 0.6737, 0.0165, 0.743], ["O", 0.8072, 0.0461, 0.2759], ["O", 0.9417, 0.086, 0.5193], ["O", 0.8918, 0.9494, 0.7002], ["Tb", 0.0335, 0.4234, 0.6926], ["Tb", 0.2992, 0.0264, 0.5598], ["O", 0.4783, 0.237, 0.594], ["Tb", 0.3527, 0.7374, 0.339], ["O", 0.3905, 0.8323, 0.523], ["O", 0.7253, 0.0895, 0.8489], ["Hf", 0.8398, 0.2069, 0.5384], ["O", 0.8242, 0.3736, 0.5713], ["O", 0.1547, 0.2916, 0.7074], ["Hf", 0.5549, 0.0096, 0.4669], ["Tb", 0.0481, 0.1222, 0.6474], ["Tb", 0.3157, 0.0359, 0.2725], ["Tb", 0.3743, 0.4705, 0.6841], ["Hf", 0.6517, 0.0584, 0.3084], ["O", 0.1159, 0.6575, 0.378], ["O", 0.8545, 0.7869, 0.4444], ["Tb", 0.238, 0.6558, 0.8098], ["O", 0.4453, 0.1053, 0.4853], ["Hf", 0.0761, 0.1852, 0.4511], ["O", 0.2716, 0.1583, 0.7913], ["O", 0.6582, 0.7326, 0.2269], ["O", 0.455, 0.0948, 0.8357], ["O", 0.296, 0.8605, 0.7502], ["O", 0.714, 0.3759, 0.8019], ["O", 0.0546, 0.5929, 0.7515], ["O", 0.649, 0.014, 0.3912], ["O", 0.2736, 0.319, 0.6037], ["Hf", 0.4593, 0.3925, 0.5618], ["Tb", 0.4947, 0.9473, 0.8795], ["Hf", 0.2798, 0.7256, 0.5956], ["Hf", 0.307, 0.3557, 0.3206], ["O", 0.4824, 0.763, 0.8375], ["O", 0.4783, 0.7995, 0.6284], ["O", 0.5221, 0.4347, 0.2946], ["O", 0.9376, 0.552, 0.4669], ["Hf", 0.6494, 0.3534, 0.317], ["O", 0.8372, 0.6241, 0.6948], ["O", 0.099, 0.9771, 0.6053], ["O", 0.134, 0.8065, 0.2575], ["Hf", 0.5783, 0.8078, 0.554], ["O", 0.3654, 0.3389, 0.3986], ["O", 0.1573, 0.0631, 0.4758], ["Tb", 0.7342, 0.7361, 0.6654], ["Hf", 0.2078, 0.7162, 0.4584], ["Tb", 0.814, 0.9532, 0.7857], ["O", 0.5828, 0.8053, 0.3337], ["O", 0.917, 0.0401, 0.4011], ["O", 0.4783, 0.4347, 0.8375], ["O", 0.9895, 0.0897, 0.8409], ["O", 0.6537, 0.028, 0.5485], ["Hf", 0.4252, 0.5204, 0.4478], ["Hf", 0.523, 0.6197, 0.8028], ["Tb", 0.997, 0.0634, 0.3129], ["O", 0.8105, 0.3223, 0.6913], ["O", 0.0443, 0.8339, 0.7782], ["O", 0.0206, 0.3312, 0.4831], ["Hf", 0.4889, 0.2822, 0.7942], ["O", 0.738, 0.7248, 0.8077], ["O", 0.3564, 0.8895, 0.4157], ["O", 0.829, 0.6452, 0.5419], ["O", 0.3001, 0.9002, 0.6336], ["O", 0.4332, 0.5877, 0.5361], ["O", 0.5572, 0.6767, 0.7202], ["O", 0.5473, 0.1742, 0.723], ["O", 0.003, 0.2807, 0.6027], ["Hf", 0.7286, 0.8612, 0.3996], ["O", 0.5054, 0.3919, 0.7238], ["O", 0.4704, 0.1775, 0.3412], ["O", 0.5655, 0.4591, 0.4877], ["O", 0.6041, 0.2039, 0.249], ["O", 0.6104, 0.8357, 0.4692], ["Tb", 0.9888, 0.7363, 0.3323], ["Hf", 0.1799, 0.4118, 0.557], ["O", 0.7649, 0.4809, 0.3836], ["O", 0.3739, 0.5583, 0.3048], ["Tb", 0.0997, 0.7917, 0.6941], ["O", 0.1192, 0.9698, 0.8846], ["O", 0.7428, 0.2135, 0.4663], ["Hf", 0.2314, 0.9626, 0.8178], ["O", 0.9504, 0.2783, 0.7719], ["O", 0.6082, 0.6246, 0.3999], ["Hf", 0.7485, 0.2208, 0.7672], ["O", 0.0699, 0.6365, 0.628], ["O", 0.1316, 0.8027, 0.5195], ["O", 0.2413, 0.5378, 0.6316], ["O", 0.2678, 0.8267, 0.8664], ["O", 0.1579, 0.5799, 0.5311], ["O", 0.1596, 0.4588, 0.8624], ["O", 0.4414, 0.9303, 0.2877], ["O", 0.3185, 0.6171, 0.4265], ["Tb", 0.4817, 0.9579, 0.6978], ["Tb", 0.9575, 0.8875, 0.5277], ["Tb", 0.3207, 0.0911, 0.4123], ["O", 0.2203, 0.185, 0.2712], ["Hf", 0.6126, 0.6493, 0.3027], ["O", 0.1521, 0.9656, 0.3441], ["Hf", 0.9562, 0.5715, 0.5538], ["H", 0.6557, 0.2309, 0.2137], ["H", 0.1177, 0.7533, 0.223], ["H", 0.8055, 0.5623, 0.2351], ["H", 0.7048, 0.8341, 0.2286], ["H", 0.1087, 0.4358, 0.8977], ["H", 0.0775, 0.8876, 0.9081], ["H", 0.8017, 0.138, 0.8755], ["H", 0.0293, 0.0396, 0.8623]]}, "structure_after_r2scan": {"lattice_angstrom": [[11.0, 0.0, 0.0], [-5.5, 9.526, 0.0], [0.0, 0.0, 23.475]], "sites_fractional": [["Mo", 0.1717, 0.7009, 0.0622], ["S", 0.8376, 0.3667, 0.9956], ["S", 0.8374, 0.3678, 0.1288], ["Mo", 0.3388, 0.0353, 0.0634], ["S", 0.0054, 0.7015, 0.9956], ["S", 0.004, 0.7002, 0.1283], ["Mo", 0.1722, 0.2022, 0.064], ["S", 0.84, 0.8686, 0.9952], ["S", 0.8389, 0.8682, 0.1282], ["Mo", 0.3377, 0.5343, 0.0617], ["S", 0.0067, 0.2018, 0.9961], ["S", 0.0036, 0.2007, 0.1296], ["Mo", 0.5047, 0.8667, 0.0629], ["S", 0.1707, 0.5344, 0.9959], ["S", 0.1718, 0.5345, 0.129], ["Mo", 0.5044, 0.3683, 0.0619], ["S", 0.1742, 0.0383, 0.9981], ["S", 0.1719, 0.034, 0.1307], ["Mo", 0.6719, 0.7016, 0.0618], ["S", 0.3366, 0.3666, 0.9957], ["S", 0.3397, 0.37, 0.1294], ["Mo", 0.8391, 0.0345, 0.062], ["S", 0.5046, 0.7011, 0.9951], ["S", 0.5039, 0.6994, 0.1282], ["Mo", 0.6706, 0.2008, 0.0624], ["S", 0.3398, 0.8696, 0.9965], ["S", 0.3381, 0.8668, 0.1296], ["Mo", 0.8373, 0.5339, 0.0618], ["S", 0.5039, 0.2006, 0.9956], ["S", 0.5044, 0.2027, 0.1287], ["Mo", 0.0062, 0.869, 0.0624], ["S", 0.671, 0.5343, 0.9951], ["S", 0.6712, 0.5351, 0.1284], ["Mo", 0.0045, 0.3675, 0.0626], ["S", 0.6701, 0.0335, 0.9959], ["S", 0.6719, 0.0339, 0.1289], ["O", 0.5653, 0.5027, 0.6207], ["Tb", 0.8558, 0.5935, 0.7821], ["O", 0.8134, 0.5395, 0.2723], ["Tb", 0.9066, 0.3742, 0.4096], ["O", 0.7666, 0.2593, 0.3385], ["Tb", 0.645, 0.3503, 0.6619], ["Tb", 0.1556, 0.2749, 0.8018], ["O", 0.1135, 0.2642, 0.3649], ["O", 0.8169, 0.797, 0.3282], ["O", 0.3066, 0.5046, 0.7681], ["Hf", 0.7559, 0.5741, 0.4566], ["O", 0.7551, 0.8291, 0.5805], ["O", 0.2649, 0.3426, 0.4931], ["O", 0.6751, 0.0034, 0.744], ["O", 0.8057, 0.0409, 0.2766], ["O", 0.9477, 0.0851, 0.5249], ["O", 0.8942, 0.932, 0.6989], ["Tb", 0.0345, 0.4124, 0.6937], ["Tb", 0.2989, 0.0118, 0.5594], ["O", 0.4745, 0.2244, 0.5935], ["Tb", 0.3418, 0.7318, 0.3375], ["O", 0.3852, 0.8332, 0.525], ["O", 0.7294, 0.0787, 0.8506], ["Hf", 0.8382, 0.2056, 0.5396], ["O", 0.8174, 0.3672, 0.5748], ["O", 0.1502, 0.272, 0.7063], ["Hf", 0.5579, 0.0089, 0.4668], ["Tb", 0.0396, 0.1097, 0.6428], ["Tb", 0.3041, 0.0233, 0.2736], ["Tb", 0.37, 0.4526, 0.6826], ["Hf", 0.6498, 0.0531, 0.3088], ["O", 0.1055, 0.6435, 0.3831], ["O", 0.852, 0.7769, 0.4429], ["Tb", 0.2319, 0.6392, 0.8097], ["O", 0.4473, 0.1042, 0.484], ["Hf", 0.0727, 0.1778, 0.4537], ["O", 0.2707, 0.1414, 0.7924], ["O", 0.6609, 0.7329, 0.2265], ["O", 0.4561, 0.0786, 0.8356], ["O", 0.2891, 0.8495, 0.7519], ["O", 0.7115, 0.359, 0.8045], ["O", 0.0493, 0.5798, 0.7528], ["O", 0.65, 0.0099, 0.3916], ["O", 0.2667, 0.3052, 0.6011], ["Hf", 0.4531, 0.3764, 0.5606], ["Tb", 0.4977, 0.9315, 0.8777], ["Hf", 0.2791, 0.7152, 0.5977], ["Hf", 0.3079, 0.3506, 0.3207], ["O", 0.4819, 0.7471, 0.835], ["O", 0.4792, 0.7924, 0.6288], ["O", 0.5236, 0.4343, 0.2937], ["O", 0.9171, 0.5295, 0.4707], ["Hf", 0.6512, 0.3511, 0.3155], ["O", 0.8332, 0.608, 0.6917], ["O", 0.096, 0.958, 0.6078], ["O", 0.1362, 0.7821, 0.2642], ["Hf", 0.5771, 0.8035, 0.5544], ["O", 0.3716, 0.3373, 0.3976], ["O", 0.1574, 0.0586, 0.4764], ["Tb", 0.7276, 0.7201, 0.6632], ["Hf", 0.2119, 0.7157, 0.4597], ["Tb", 0.8155, 0.9349, 0.7843], ["O", 0.5744, 0.8021, 0.3336], ["O", 0.9133, 0.032, 0.404], ["O", 0.4699, 0.4169, 0.8377], ["O", 0.9861, 0.0739, 0.8436], ["O", 0.6543, 0.0232, 0.5482], ["Hf", 0.4236, 0.5177, 0.4481], ["Hf", 0.5188, 0.6015, 0.8], ["Tb", 0.9955, 0.0553, 0.3153], ["O", 0.8104, 0.3103, 0.6933], ["O", 0.0393, 0.822, 0.7798], ["O", 0.0188, 0.3255, 0.4846], ["Hf", 0.4886, 0.2676, 0.7945], ["O", 0.733, 0.7063, 0.805], ["O", 0.3553, 0.8869, 0.4146], ["O", 0.8255, 0.64, 0.5436], ["O", 0.2996, 0.8905, 0.6352], ["O", 0.4266, 0.5831, 0.5358], ["O", 0.5504, 0.6629, 0.7181], ["O", 0.5468, 0.1632, 0.7236], ["O", 0.0017, 0.2815, 0.6032], ["Hf", 0.7226, 0.8543, 0.3999], ["O", 0.5099, 0.385, 0.7257], ["O", 0.466, 0.1743, 0.3367], ["O", 0.563, 0.4561, 0.4879], ["O", 0.621, 0.2073, 0.2468], ["O", 0.6051, 0.829, 0.4692], ["Tb", 0.9743, 0.7189, 0.3361], ["Hf", 0.1786, 0.4069, 0.556], ["O", 0.772, 0.4883, 0.3801], ["O", 0.3675, 0.5514, 0.3038], ["Tb", 0.0934, 0.7951, 0.6907], ["O", 0.1172, 0.9506, 0.8883], ["O", 0.7434, 0.2098, 0.4668], ["Hf", 0.2278, 0.9455, 0.8188], ["O", 0.9516, 0.2653, 0.7732], ["O", 0.6031, 0.6213, 0.3983], ["Hf", 0.7494, 0.2074, 0.7685], ["O", 0.071, 0.6313, 0.6289], ["O", 0.1207, 0.793, 0.5165], ["O", 0.2414, 0.5278, 0.6318], ["O", 0.2677, 0.8108, 0.8681], ["O", 0.1547, 0.5757, 0.5317], ["O", 0.1532, 0.4419, 0.864], ["O", 0.4408, 0.9293, 0.2867], ["O", 0.3192, 0.6156, 0.426], ["Tb", 0.4783, 0.9444, 0.7005], ["Tb", 0.9566, 0.8793, 0.527], ["Tb", 0.3213, 0.0905, 0.4118], ["O", 0.2166, 0.1793, 0.2713], ["Hf", 0.6039, 0.6468, 0.3029], ["O", 0.1445, 0.9553, 0.3437], ["Hf", 0.9514, 0.5651, 0.5557], ["H", 0.6915, 0.242, 0.2173], ["H", 0.1179, 0.7263, 0.2303], ["H", 0.8078, 0.5568, 0.2324], ["H", 0.7138, 0.8344, 0.2315], ["H", 0.0782, 0.4083, 0.8913], ["H", 0.0648, 0.8614, 0.907], ["H", 0.8174, 0.1178, 0.8709], ["H", 0.0272, 0.0246, 0.8643]]}, "definitions": "The barrier for holes is the channel's valence edge less the insulator's, and that for electrons is the insulator's conduction edge less the channel's. By our own rule, the glass's valence edge passes over one filled level for every 20 anions, which in oxides usually puts it 0.2 to 0.7 eV under the highest, and with nitrogen can put it further. Its conduction edge passes over up to as many empty levels that are spread over fewer than ten atoms.", "run_times": ["r²SCAN and HSE06 on the channel in our DFT code, 2 runs (3 to 12 atoms): 8 to 30 s each on 16 vCPUs (AMD EPYC, Intel Xeon).", "melt, quench and vibrations of the glass with PET-MAD, 6 runs (99 atoms): 1,661 to 1,949 s each on 4 vCPUs (AMD EPYC).", "r²SCAN relaxation of the glass in our DFT code, 6 runs (99 atoms): 117 to 983 s each on 16 vCPUs (AMD EPYC, Intel Xeon).", "levels of the glass in our DFT code, once with HSE06 and twice with dielectric-dependent PBE0, 6 runs (99 atoms): 325 to 671 s each on 16 vCPUs (AMD EPYC, Intel Xeon).", "melt and quench of the film with PET-MAD, 16 runs (122 atoms): 697 to 2,411 s each on 4 vCPUs (AMD EPYC, Intel Xeon).", "relaxation of the sheet on the film with PET-MAD and D3, 16 runs (158 atoms): 283 to 1,664 s each on 4 vCPUs (AMD EPYC, Intel Xeon).", "r²SCAN+rVV10 relaxation of the stack in our DFT code, 16 runs (158 atoms): 76 to 209 s each on 16 vCPUs (AMD EPYC)."]}